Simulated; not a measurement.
{"formula": "KNa2TlI4", "space_group": "P2/m", "property": "spin–orbit splittings at the band edges", "method": {"name": "r²SCAN with spin–orbit coupling", "program": "dft", "known_error": "In our tests on 11 semiconductors with no atom heavier than tellurium, r²SCAN's split-off energies were typically 5% under the measured ones (in Carrier and Wei, arXiv:cond-mat/0403409), while its gaps are usually too narrow, and its spin splittings have had only one test against measurement (Sakano et al., arXiv:1205.3005)."}, "notes": ["The bands, and so the gap, were made self-consistent with spin–orbit coupling, with no atom moved.", "The crystal has an inversion, which with time reversal keeps every level twofold, so no band's spins are split.", "Coordinates of k are in the reciprocal axes of the conventional cell.", "The remaining notes are on the crystal's structure and ground state.", "Without spin–orbit coupling, the gap in r²SCAN+rVV10 of a halide of Tl or Pb is typically about 10% too narrow.", "With spin–orbit coupling a gap in r²SCAN+rVV10 is usually too narrow, so it needn't be nearer the real one than the gap without."], "caution": "Some of these results are doubtful; see the notes after them.", "values": {"r²SCAN_gap_without_the_coupling_eV": 3.56, "r²SCAN_gap_with_the_coupling_eV": 3.19, "valence_top_at": "zone-boundary point k = (0, 0, 0.5)", "conduction_bottom_at": "zone-boundary point k = (0.5, 0.5, −0.5)", "valence_spin_splitting_meV": 0, "valence_spin_splitting_coefficient_α_eV_Å": 0, "conduction_spin_splitting_meV": 0, "conduction_spin_splitting_coefficient_α_eV_Å": 0}, "structure": {"cell": {"a": 8.118, "b": 4.686, "c": 8.334, "beta": 108.95}, "sites": [["K", "1a", 0, 0, 0], ["Na", "1f", 0, 0.5, 0.5], ["Na", "1g", 0.5, 0, 0.5], ["Tl", "1e", 0.5, 0.5, 0], ["I", "2m", 0.2408, 0, 0.7239], ["I", "2n", 0.258, 0.5, 0.2753]], "relaxed_in": "r²SCAN+rVV10", "starting_structure": "a calculated one from the Alexandria database"}, "ground_state": {"method": "r²SCAN+rVV10", "program": "dft", "energy_above_hull_meV_per_atom": 14, "magnetic_order": "none"}, "notes_on_the_results": {"notes": ["Without the coupling, the conduction edge at the zone-boundary point k = (0.5, 0.5, −0.5) has three levels within 1.36 eV. With it, the second pair of levels there lies 790 meV higher than the first, and the third 1.63 eV higher. The closest fit to one threefold level has a split-off energy of 767 meV. That doesn't count as a value, since levels so far apart may be unrelated, and fit by chance.", "Without the coupling, the valence edge isn't a threefold level that lies clear of the other bands, so it gets no split-off energy."]}, "run_times": {"this_property": ["r²SCAN single point, 2 runs (8 atoms): 9 s (32 k-points) and 15 s (120 k-points) on 4 vCPUs (Intel Xeon).", "r²SCAN single point with band energies (8 atoms, 32 k-points, bands at 90 k-points): 13 s on 16 vCPUs (AMD EPYC).", "r²SCAN single point with band energies, 2 runs (8 atoms, 32 k-points): 7 s (bands at 9 k-points) and 37 s (bands at 71 k-points) on 4 vCPUs (Intel Xeon).", "r²SCAN+SOC single point with band energies (8 atoms, 32 k-points, with a search for the band edges over many further k-points): 6 s on 16 vCPUs (AMD EPYC).", "Together these used 9.6 vCPU-minutes."]}}